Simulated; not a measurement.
{"formula": "Mg2HfFeRh4", "space_group": "P4/mmm", "property": "plasma frequency and Fermi velocity", "method": {"name": "r²SCAN", "program": "The DFT code and BoltzTraP2 26.3.1", "known_error": "In our tests on 28 metals, its plasma frequencies missed the measured ones by 13% in the median and were mostly too high, most of all in the magnets Fe and FeSn, at 1.7 and 2.6 times the measured."}, "notes": ["BoltzTraP2 interpolated the bands from 168 irreducible k-points. The sums over the Fermi surface are at 300 K, without spin–orbit coupling. The plasma frequency is Drude's, unscreened. All electrons are taken to have one mean free path λ, which isn't calculated. Correlations that make electrons heavier are left out.", "These are the figures of the magnetic order that is given, and can change much with that order.", "The remaining notes are on the crystal's structure and ground state.", "r²SCAN puts the magnetic metals Cr, Fe and Co too low in energy beside many of their compounds, so one that has been made can seem unstable, most of all where that element is among its competing phases.", "r²SCAN can give a metal moments that are too large, or that the real one lacks, and can choose the wrong order."], "values": {"plasma_frequency_eV": 3.62, "rms_fermi_velocity_1e5_m_per_s": 6.21, "resistivity_times_mean_free_path_1e-16_ohm_m2": 24.6, "lowest_plasma_frequency_eV": 3.29, "highest_plasma_frequency_eV": 3.77, "resistivity_times_mean_free_path_along_best_axis_1e-16_ohm_m2": 22.6, "resistivity_times_mean_free_path_along_worst_axis_1e-16_ohm_m2": 30.1, "spin_polarisation_of_current_percent": 39}, "structure": {"cell": {"a": 4.373, "c": 6.208}, "sites": [["Mg", "1a", 0, 0, 0], ["Mg", "1d", 0.5, 0.5, 0.5], ["Hf", "1b", 0, 0, 0.5], ["Fe", "1c", 0.5, 0.5, 0], ["Rh", "4i", 0, 0.5, 0.2403]], "relaxed_in": "r²SCAN", "starting_structure": "a calculated one from the Open Quantum Materials Database"}, "ground_state": {"method": "r²SCAN", "program": "dft", "energy_above_hull_meV_per_atom": 12, "magnetic_order": "ferromagnetic"}, "notes_on_the_results": {"notes": ["The plasma frequency is 3.77 eV in the ab plane and 3.29 along c, with a root mean square of 3.62.", "The resistivity times λ is 22.6 × 10⁻¹⁶ Ω m² in the ab plane and 30.1 along c, with a harmonic mean of 24.6.", "The mean plasma frequency is 3.01 eV for the majority spin and 2.00 eV for the minority spin, which add in squares. In these sums the two spins have 0.10 and 0.09 states per eV and atom, with root-mean-square velocities of 7.23 and 4.91 × 10⁵ m/s. With one relaxation time, the current's spin polarisation is 39%, in favour of the majority spin."]}, "run_times": {"this_property": ["r²SCAN single point with band energies, 3 runs (8 atoms, 720 k-points, spin-polarised): from 12 s (bands at 75 k-points) to 26 s (bands at 320 k-points) on 16 vCPUs (AMD EPYC), summing to 53 s.", "BoltzTraP2, band interpolation and Boltzmann transport, 2 runs (8 atoms, 12 bands): 8 s (75 irreducible k-points) and 8 s (168 irreducible k-points) on 4 vCPUs (AMD EPYC).", "Together these used 15 vCPU-minutes."]}}